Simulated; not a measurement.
{"formula": "CrVO2Br2", "space_group": "Pmm2", "property": "magnetocrystalline anisotropy and orbital moments", "method": {"name": "r²SCAN with spin–orbit coupling, in the projected form, by second variation", "program": "dft", "known_error": "Our tests hardly cover such a crystal, and so don't give its error. r²SCAN has no unique form for spins that can tilt. On 60 random magnets with small cells, in the DFT code but with older PAW data and coarser k-meshes, the spin–orbit part in its multicollinear form, which we trust less, differed from the projected form's by a median of 21%, and had the other sign for 6. In the projected form, second variation came within 10% of self-consistent runs for 56 of the 58 of those that had both."}, "notes": ["These values belong to the calculated collinear order, which may well not be the real one, and another order would have others.", "The anisotropy is for 0 K, and includes the dipolar energy. We haven't tested the orbital moments against measurements.", "An element's sites are numbered as they come in the structure.", "The remaining notes are on the crystal's structure and ground state.", "In our tests on oxides, the gap in r²SCAN with a U missed measured ones by 0.5 eV on average, and was about as often too wide as too narrow.", "r²SCAN+U+rVV10 can choose the wrong magnetic order, or give one to a crystal that really has none."], "caution": "Some of these results are doubtful; see the notes after them.", "values": {"anisotropy_constant_MJ_per_m3": 0.068, "anisotropy_energy_meV_per_magnetic_atom": 0.023, "easy_axis": "a", "hard_axis": "c", "direction_is_clear_of_the_known_error": false, "spin_magnetisation_T": 0.55, "orbital_moments_μB": {"spins along a": {"Cr": -0.013, "V": -0.032, "Br2": 0.003}, "spins along b": {"Cr": -0.012, "V": -0.025, "Br2": 0.003}}}, "structure": {"cell": {"a": 3.352, "b": 3.821, "c": 8.313}, "sites": [["Cr", "1a", 0, 0, 0], ["V", "1d", 0.5, 0.5, 0.2063], ["O", "1b", 0, 0.5, 0.0561], ["O", "1c", 0.5, 0, 0.1445], ["Br", "1b", 0, 0.5, 0.4321], ["Br", "1c", 0.5, 0, 0.7804]], "relaxed_in": "r²SCAN+U+rVV10 (U = 1 eV on Cr and 1 eV on V)", "starting_structure": "a calculated one from the Open Quantum Materials Database"}, "ground_state": {"method": "r²SCAN+U+rVV10", "program": "dft", "energy_above_hull_meV_per_atom": 43, "magnetic_order": "ferromagnetic", "kind_of_order_is_decided_in_this_method": false}, "notes_on_the_results": {"notes": ["These values may be far off, even in sign, since it is an insulator whose V has 2 of one spin's d orbitals, and none of the other's, over 80% full.", "Spin–orbit coupling is added to the collinear state by second variation. In r²SCAN the spin moments within atomic spheres are Cr 2.45, V 1.52, O1 0.04 μB. This calculation leaves out the U, so its moments and gap differ from the ground state's. The magnetic atoms are taken to be those of Cr and V. Without spin–orbit coupling, and on a rough k-mesh, the gap is about 0.4 eV.", "The easiest direction comes out as a. Spins along b cost 0.0227 meV per magnetic atom more, and along c, the hardest, 0.0931. The barrier between the first two is K = 0.068 MJ/m³. K is less than semilocal functionals usually miss by in an insulator, so which direction is easier isn't settled.", "In meV per magnetic atom, the energy along b less that along a is made of +0.0222 from spin–orbit coupling in second variation and +0.0004 from the dipolar fields between the atoms (without a sample's shape). Half the change in each element's spin–orbit energy is Cr −0.0268, V +0.0097, O −0.0017, Br +0.0395. That splits what two elements cause together equally between them, and would add up to the first part if second order were exact.", "Orbital moments are means over a site's atoms, projected on orthogonalised (Löwdin) atomic orbitals, in second variation, and positive where parallel to the atom's spin.", "The anisotropy field 2|K|/M would be 0.313 T and the hardness 0.53, but no field, magnetic hardness or energy product is given as a value, since K's sign isn't settled.", "The dipolar part is summed over the spin density of the run without spin–orbit coupling. It leaves out each atom's field on itself, taking an atom to be all the points that lie nearest to it. With touching spheres as the atoms, it would be +0.0040 meV per magnetic atom, in place of +0.0004.", "In its projected form, r²SCAN sees the spin density only along the direction that is being tested, so a tilt of the spins away from that direction has no exchange field.", "The finest k-mesh has 1,024 points, with a smearing of 0.05 eV. The directions are compared by their free energies at that smearing. The PAW data and the cutoff, of 594 eV, are the defaults of the DFT code.", "The remaining notes are on the crystal's structure and ground state.", "The magnetic order is undecided, since the lowest states are too close to rank with confidence."]}, "run_times": {"this_property": ["r²SCAN single point (6 atoms, 128 k-points, spin-polarised): 20 s on 4 vCPUs (Intel Xeon).", "NumPy and SciPy, dipolar sum over the spin density: 3 s on 4 vCPUs (Intel Xeon).", "r²SCAN single point with force-theorem magnetic anisotropy, continued from the converged state, 2 runs (6 atoms, 128 k-points, spin-polarised): 40 s and 88 s (1,024-point k-mesh for the non-self-consistent bands) on 4 vCPUs (Intel Xeon).", "Together these used 10 vCPU-minutes."]}}